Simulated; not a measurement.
{"material": "amorphous SiO₂/largely crystalline HfO₂ with an oxide layer of 50% Ba and 50% Ca", "family": "dipole layers between amorphous silica and largely crystalline hafnia", "design": {"dopant": "Ca", "codopant": "Ba", "share": 50}, "added_cations_1e14_per_cm2": {"Ba": 3.63, "Ca": 3.63}, "method": "Learned potentials made this structure. NEP89 quenched the two films, and PET-MAD relaxed them, and then, with every mass set to 25 u, melted the middle of the stack at 5000 K, held it at 3200 K for 4.5 ps, cooled it to 1400 K in 9 ps and then to 100 K, and relaxed it. r²SCAN at 500 eV (PAW, Γ point, dipole correction) then relaxed it for up to 12 steps, towards 0.12 eV/Å. Atoms tagged 0 stayed where the potentials put them, and those tagged 2 moved as one body. The undoped stacks' and crystalline oxides' values were calculated beforehand in the DFT code, with the same PAW files. A threshold shift is the vacuum step of a blank, which is the same stack with a layer of HfO₂, less this stack's.", "check_against_measurements": "This method missed its check: for six elements, differences between mean shifts were 0.32 V off, where 0.25 was allowed and predicting no change gives 0.44. That supports a large change's direction, and not its size. The other quantities are unchecked. No measured shift was compared for Ba. No measured shift was compared for Ca.", "limits": "There is no silicon channel, gate metal or fixed charge, and the layer was put at the interface by hand. The potentials have no explicit long-range electrostatics. PET-MAD's energies favour large dipoles more than r²SCAN's do, so it probably exaggerates differences between layers. The slab's free faces can set its gap. The melt's height is fixed by an assumed volume for each oxide, which the added thickness mostly repeats.", "note": "This is one small glass. Its step scatters from glass to glass by 0.6 to 1.2 V, depending on the layer, so only the mean of many is a prediction. A state's shares are as the DFT code divides it among the atoms, and another division would give other shares.", "zero_of_the_shifts": "The blank only adds HfO₂ to HfO₂, which should shift nothing, yet its vacuum step lies 0.26 ± 0.05 V from that of the stack with no layer, for an unknown cause. So the zero of these shifts is unsure by about that much, and those from the blank were mostly more negative than the measured ones.", "threshold_shift_of_all_cells_V": {"mean": -1.093, "standard_error": 0.077, "cells": 128, "mean_from_the_stack_with_no_layer": -0.828}, "r2SCAN": {"vacuum_step_hafnia_less_silica_eV": -0.727, "slab_gap_eV": 3.414, "highest_filled_state_shares": {"O": 0.92, "Si": 0.0, "Hf": 0.01, "Ca": 0.03, "Ba": 0.04}, "lowest_empty_state_shares": {"O": 0.65, "Si": 0.11, "Hf": 0.06, "Ca": 0.08, "Ba": 0.1}, "threshold_shift_V": -0.917, "largest_force_left_eV_per_angstrom": 0.472, "dopants": {"Ba": {"effective_coordination_number": 4.76, "oxygen_bond_angstrom": 2.661, "share_of_its_oxygens_on_Si": 0.42, "share_of_its_oxygens_on_Hf": 0.58}, "Ca": {"effective_coordination_number": 4.53, "oxygen_bond_angstrom": 2.291, "share_of_its_oxygens_on_Si": 0.28, "share_of_its_oxygens_on_Hf": 0.67}}, "Si_O_Si_bridges": 45, "oxygens_on_one_Si": 6, "O_O_bonds": 0}, "structure_from_the_learned_potentials": {"cell_angstrom": [10.5, 10.5, 29.0], "elements": "O O O O O O Si Si Si O O O Si O Si Si Si Si O O O O O Si O O O Si O O Si O O O Si O O O Si O O Si O O O O O Si Si O Si O O O O O Si O O Si O Si O Si Si Si O O Si O O O O Hf Hf O Hf Hf O O Hf O O O Hf O O O O O O O Hf O Hf O O O O O Hf Hf O O O Hf Hf Hf O Hf O Hf O O O Hf O Hf O O O O O Hf O O O O O Hf O O Hf O Hf O O O Hf O O Hf Hf O Ca O Ca O O Ca O O Ca Ba Ba O O O Ba Ba", "tags": "1100110000001101000110000111010110110110110000010000101110000101010101111222211212222121212221212122212221121111211212122121111222121111111122121111111111111111", "positions_angstrom": [[0.353, 5.264, 11.951], [3.499, 5.734, 10.662], [2.245, 6.961, 5.898], [9.739, 0.756, 5.112], [10.467, 1.304, 10.526], [6.153, 10.38, 10.436], [4.377, 3.445, 6.68], [8.325, 4.834, 6.46], [2.793, 5.748, 6.827], [3.972, 4.904, 6.048], [1.731, 2.239, 8.75], [9.006, 8.667, 5.44], [5.635, 1.974, 13.263], [6.785, 0.804, 12.795], [6.05, 4.673, 8.688], [7.065, 10.137, 11.704], [5.438, 9.182, 6.516], [8.047, 7.608, 6.237], [8.058, 1.578, 6.883], [1.614, 2.999, 11.573], [4.765, 7.862, 10.527], [2.16, 9.079, 7.649], [0.265, 2.458, 6.688], [9.608, 6.411, 8.471], [4.755, 3.789, 8.24], [6.788, 4.0, 9.943], [4.535, 6.985, 12.923], [10.217, 10.297, 11.016], [3.973, 8.956, 5.841], [8.492, 4.284, 11.815], [6.451, 1.424, 6.76], [6.066, 3.37, 12.412], [2.163, 7.56, 12.078], [10.213, 9.863, 7.319], [9.705, 4.805, 10.893], [10.342, 3.764, 9.853], [1.187, 9.284, 5.242], [5.68, 6.166, 9.07], [1.377, 4.19, 12.709], [9.506, 5.06, 7.573], [9.352, 6.157, 10.062], [3.177, 6.359, 12.158], [5.422, 9.258, 8.159], [1.712, 4.614, 7.299], [3.032, 2.526, 6.566], [6.487, 8.022, 6.11], [5.645, 2.652, 6.048], [4.216, 6.64, 9.504], [9.346, 2.083, 6.022], [3.34, 6.514, 8.139], [2.411, 8.58, 6.113], [6.914, 4.845, 7.307], [6.615, 8.628, 12.284], [8.411, 7.38, 7.846], [0.375, 9.358, 9.828], [8.633, 9.982, 11.271], [0.896, 2.555, 10.135], [0.404, 7.352, 8.242], [8.251, 6.157, 5.523], [1.647, 2.975, 7.321], [6.047, 0.08, 5.957], [5.703, 7.37, 11.826], [5.942, 1.275, 8.293], [6.886, 4.391, 11.515], [10.173, 9.781, 5.698], [5.201, 0.082, 9.114], [8.738, 3.546, 5.539], [3.724, 0.306, 9.577], [0.667, 8.96, 8.263], [6.549, 5.992, 11.692], [0.474, 9.949, 12.381], [5.86, 2.37, 14.806], [0.735, 1.643, 17.835], [2.101, 4.362, 22.356], [9.098, 4.355, 22.362], [0.35, 0.22, 22.064], [0.355, 6.945, 23.457], [8.931, 5.227, 18.46], [3.839, 3.91, 18.239], [7.352, 5.471, 22.077], [0.551, 5.448, 15.709], [7.352, 0.222, 22.071], [5.604, 5.801, 23.888], [0.334, 2.942, 21.873], [3.851, 1.692, 23.457], [8.936, 4.21, 20.22], [2.1, 0.552, 23.874], [2.144, 1.52, 19.919], [5.598, 2.99, 23.841], [1.946, 6.853, 19.813], [2.11, 8.245, 23.82], [3.868, 8.194, 21.869], [0.346, 1.693, 23.456], [4.148, 1.49, 13.017], [3.859, 6.947, 23.456], [7.164, 9.271, 18.144], [9.105, 8.242, 23.834], [9.247, 5.043, 16.43], [2.105, 5.805, 23.88], [2.093, 2.992, 23.823], [5.605, 9.607, 22.352], [0.4, 8.19, 19.767], [9.101, 0.547, 23.882], [3.854, 0.222, 22.062], [5.609, 8.243, 23.832], [7.353, 2.619, 19.744], [5.594, 0.086, 18.591], [5.604, 4.356, 22.365], [7.043, 1.386, 18.033], [3.852, 2.595, 19.785], [2.182, 4.082, 20.198], [5.595, 5.112, 18.292], [5.596, 0.547, 23.88], [9.123, 9.334, 20.263], [5.368, 5.24, 16.369], [7.349, 1.693, 23.464], [5.594, 9.078, 20.195], [9.1, 9.606, 22.355], [2.176, 9.394, 20.185], [9.108, 5.8, 23.886], [3.859, 2.943, 21.876], [0.469, 9.416, 18.248], [3.856, 5.469, 22.072], [2.139, 0.188, 18.093], [5.61, 4.027, 20.181], [5.589, 1.4, 20.129], [2.101, 10.038, 16.18], [9.092, 2.99, 23.84], [7.347, 2.94, 21.879], [2.103, 9.611, 22.349], [9.168, 1.721, 19.742], [0.351, 5.468, 22.071], [3.687, 8.074, 19.776], [3.986, 1.299, 18.021], [0.459, 2.666, 19.638], [9.361, 7.046, 19.191], [7.358, 3.923, 18.124], [7.003, 6.404, 18.899], [2.195, 5.295, 18.431], [4.078, 6.51, 18.531], [0.349, 8.192, 21.871], [7.357, 6.947, 23.463], [7.532, 8.158, 19.702], [7.358, 8.191, 21.874], [4.147, 3.401, 15.983], [0.721, 3.805, 14.123], [0.205, 8.714, 16.151], [3.939, 9.225, 18.155], [0.345, 4.354, 18.422], [9.089, 0.217, 18.051], [2.379, 4.815, 16.306], [0.355, 7.028, 14.572], [0.076, 7.632, 12.504], [0.887, 1.113, 14.657], [8.056, 2.587, 15.857], [9.503, 0.191, 15.803], [2.723, 5.051, 13.023], [1.098, 6.743, 17.233], [3.193, 10.06, 11.755], [3.798, 7.388, 16.026]]}, "structure_after_r2SCAN": {"cell_angstrom": [10.5, 10.5, 29.0], "elements": "O O O O O O Si Si Si O O O Si O Si Si Si Si O O O O O Si O O O Si O O Si O O O Si O O O Si O O Si O O O O O Si Si O Si O O O O O Si O O Si O Si O Si Si Si O O Si O O O O Hf Hf O Hf Hf O O Hf O O O Hf O O O O O O O Hf O Hf O O O O O Hf Hf O O O Hf Hf Hf O Hf O Hf O O O Hf O Hf O O O O O Hf O O O O O Hf O O Hf O Hf O O O Hf O O Hf Hf O Ca O Ca O O Ca O O Ca Ba Ba O O O Ba Ba", "tags": "1100110000001101000110000111010110110110110000010000101110000101010101111222211212222121212221212122212221121111211212122121111222121111111122121111111111111111", "positions_angstrom": [[0.422, 5.177, 11.94], [3.599, 5.672, 10.638], [2.245, 6.961, 5.898], [9.739, 0.756, 5.112], [10.461, 1.271, 10.581], [6.834, 10.132, 10.069], [4.377, 3.445, 6.68], [8.325, 4.834, 6.46], [2.793, 5.748, 6.827], [3.972, 4.904, 6.048], [1.731, 2.239, 8.75], [9.006, 8.667, 5.44], [5.984, 1.869, 13.254], [6.808, 0.659, 12.478], [6.05, 4.673, 8.688], [7.32, 9.948, 11.558], [5.438, 9.182, 6.516], [8.047, 7.608, 6.237], [8.058, 1.578, 6.883], [1.763, 2.961, 11.45], [4.802, 7.844, 10.505], [2.16, 9.079, 7.649], [0.265, 2.458, 6.688], [9.608, 6.411, 8.471], [4.755, 3.789, 8.24], [6.851, 3.983, 9.89], [4.592, 6.956, 12.893], [10.438, 10.242, 11.094], [3.973, 8.956, 5.841], [8.529, 4.25, 11.81], [6.451, 1.424, 6.76], [6.088, 3.251, 12.294], [2.237, 7.509, 11.955], [10.213, 9.863, 7.319], [9.746, 4.772, 10.894], [10.337, 3.705, 9.854], [1.187, 9.284, 5.242], [5.706, 6.176, 9.033], [1.49, 4.089, 12.612], [9.506, 5.06, 7.573], [9.382, 6.117, 10.056], [3.236, 6.312, 12.117], [5.422, 9.258, 8.159], [1.712, 4.614, 7.299], [3.032, 2.526, 6.566], [6.487, 8.022, 6.11], [5.645, 2.652, 6.048], [4.243, 6.634, 9.484], [9.346, 2.083, 6.022], [3.34, 6.514, 8.139], [2.411, 8.58, 6.113], [6.914, 4.845, 7.307], [6.686, 8.537, 12.199], [8.411, 7.38, 7.846], [0.467, 9.377, 9.809], [8.929, 9.73, 11.523], [0.894, 2.499, 10.129], [0.404, 7.352, 8.242], [8.251, 6.157, 5.523], [1.647, 2.975, 7.321], [6.047, 0.08, 5.957], [5.75, 7.298, 11.764], [5.942, 1.275, 8.293], [6.934, 4.322, 11.473], [10.173, 9.781, 5.698], [5.505, 0.01, 9.207], [8.738, 3.546, 5.539], [4.236, 0.324, 10.066], [0.667, 8.96, 8.263], [6.559, 5.906, 11.671], [0.842, 9.915, 12.351], [6.752, 2.197, 14.618], [1.771, 1.244, 17.812], [3.035, 3.844, 22.288], [10.032, 3.838, 22.294], [1.283, -0.298, 21.996], [1.288, 6.427, 23.389], [9.807, 4.781, 18.444], [4.758, 3.444, 18.102], [8.286, 4.953, 22.009], [1.347, 5.147, 15.559], [8.286, -0.296, 22.003], [6.538, 5.284, 23.82], [1.268, 2.424, 21.805], [4.784, 1.174, 23.389], [9.811, 3.738, 20.175], [3.033, 0.034, 23.806], [3.093, 1.036, 19.91], [6.532, 2.472, 23.774], [2.806, 6.387, 19.603], [3.043, 7.727, 23.752], [4.802, 7.676, 21.801], [1.28, 1.176, 23.388], [4.47, 1.492, 13.591], [4.793, 6.43, 23.389], [8.075, 8.782, 18.067], [10.039, 7.725, 23.766], [10.163, 4.695, 16.436], [3.039, 5.288, 23.812], [3.027, 2.474, 23.755], [6.539, 9.089, 22.285], [1.305, 7.757, 19.704], [10.035, 0.029, 23.814], [4.788, -0.296, 21.994], [6.543, 7.726, 23.764], [8.276, 2.154, 19.666], [6.531, -0.372, 18.57], [6.538, 3.838, 22.297], [7.957, 0.917, 17.968], [4.787, 2.147, 19.713], [3.157, 3.606, 20.099], [6.504, 4.642, 18.175], [6.53, 0.029, 23.812], [10.037, 8.86, 20.192], [6.192, 4.89, 16.273], [8.282, 1.176, 23.396], [6.524, 8.583, 20.13], [10.034, 9.088, 22.287], [3.098, 8.901, 20.124], [10.041, 5.282, 23.818], [4.792, 2.425, 21.808], [1.413, 8.966, 18.157], [4.79, 4.951, 22.004], [3.114, -0.292, 18.128], [6.517, 3.543, 20.084], [6.537, 0.919, 20.1], [3.111, 9.708, 16.16], [10.026, 2.472, 23.772], [8.28, 2.422, 21.811], [3.037, 9.093, 22.281], [10.112, 1.284, 19.625], [1.285, 4.95, 22.003], [4.594, 7.556, 19.719], [4.935, 0.829, 18.009], [1.409, 2.218, 19.593], [10.303, 6.639, 18.99], [8.261, 3.46, 18.02], [7.923, 5.908, 18.879], [3.106, 4.781, 18.25], [5.012, 6.026, 18.491], [1.282, 7.675, 21.803], [8.291, 6.429, 23.396], [8.451, 7.68, 19.626], [8.292, 7.674, 21.806], [4.981, 3.009, 15.835], [0.945, 3.58, 14.019], [1.208, 8.498, 15.987], [4.855, 8.753, 18.128], [1.239, 3.96, 18.463], [9.982, -0.252, 17.984], [2.93, 3.955, 16.166], [0.91, 6.789, 14.524], [0.234, 7.642, 12.656], [1.957, 1.321, 15.202], [8.935, 2.217, 15.717], [10.471, -0.05, 15.794], [2.803, 4.995, 12.978], [2.344, 6.331, 16.904], [3.411, 9.966, 12.114], [4.787, 7.174, 16.023]]}, "run_times": ["melt and quench of 2 cells with the learned potential PET-MAD, 64 runs (160 atoms): 1,966 to 6,242 s each on 4 vCPUs (AMD EPYC, Intel Xeon).", "r²SCAN relaxation, 128 runs (160 atoms): 118 to 1,112 s each on 16 vCPUs (AMD EPYC, Intel Xeon).", "HSE06 single point, 4 runs (160 atoms): 519 to 1,405 s each on 16 vCPUs (AMD EPYC, Intel Xeon)."]}